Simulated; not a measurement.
{"formula": "LaZn9In2", "space_group": "R-3m", "property": "plasma frequency and Fermi velocity", "method": {"name": "r²SCAN", "program": "The DFT code and BoltzTraP2 26.3.1", "known_error": "In our tests on 28 metals, its plasma frequencies missed the measured ones by 13% in the median and were mostly too high, most of all in the magnets Fe and FeSn, at 1.7 and 2.6 times the measured."}, "notes": ["BoltzTraP2 interpolated the bands from 2128 irreducible k-points. The sums over the Fermi surface are at 300 K, without spin–orbit coupling. The plasma frequency is Drude's, unscreened. All electrons are taken to have one mean free path λ, which isn't calculated. Correlations that make electrons heavier are left out."], "values": {"plasma_frequency_eV": 4.94, "rms_fermi_velocity_1e5_m_per_s": 7.43, "resistivity_times_mean_free_path_1e-16_ohm_m2": 16.0, "lowest_plasma_frequency_eV": 3.94, "highest_plasma_frequency_eV": 5.37, "resistivity_times_mean_free_path_along_best_axis_1e-16_ohm_m2": 13.6, "resistivity_times_mean_free_path_along_worst_axis_1e-16_ohm_m2": 24.6}, "structure": {"cell": {"a": 5.431, "c": 24.939}, "sites": [["La", "3a", 0, 0, 0], ["Zn", "3b", 0, 0, 0.5], ["Zn", "6c", 0, 0, 0.3318], ["Zn", "18h", 0.1655, 0.8345, 0.2484], ["In", "6c", 0, 0, 0.1393]], "relaxed_in": "r²SCAN", "starting_structure": "a calculated one from the Alexandria database"}, "ground_state": {"method": "r²SCAN", "program": "dft", "energy_above_hull_meV_per_atom": 120, "magnetic_order": "none"}, "notes_on_the_results": {"notes": ["The plasma frequency is 5.37 eV in the ab plane and 3.94 along c, with a root mean square of 4.94. On their own k-mesh, these sums have 0.30 states per eV and atom at the Fermi level.", "The resistivity times λ is 13.6 × 10⁻¹⁶ Ω m² in the ab plane and 24.6 along c, with a harmonic mean of 16.0."]}, "run_times": {"this_property": ["r²SCAN single point with band energies (12 atoms, 196 k-points, bands at 48 k-points): 16 s on 4 vCPUs (Intel Xeon).", "r²SCAN single point with band energies, 8 runs (12 atoms, 196 k-points): from 10 s (bands at 132 k-points) to 50 s (bands at 2,128 k-points) on 16 vCPUs, summing to 3.2 min.", "BoltzTraP2, band interpolation and Boltzmann transport, 5 runs (12 atoms, 7 bands): from 6 s (48 irreducible k-points) to 31 s (2,128 irreducible k-points) on 4 vCPUs (Intel Xeon), summing to 64 s.", "Together these used 57 vCPU-minutes."]}}